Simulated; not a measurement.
{"formula": "C10H19Br2N3", "space_group": "P2_1", "property": "orbital make-up of the electronic states", "method": {"name": "r²SCAN+rVV10, with Löwdin's projections of the states", "program": "our DFT code", "known_error": "In our tests on 61 crystals, our DFT code and VASP agreed within 0.05 eV on a centre and 1 point on a share nine times in ten, but another choice of orbitals often changes a share by 10 to 60% of itself, and typically moves a centre by 0.1 eV, or by 0.3 for an early metal's d and 0.7 for a metal's p."}, "notes": ["Our DFT code projects the states on free atoms' orbitals, made orthogonal by Löwdin's method, and our own script averages over energy, so counts and shares are approximate.", "A shell's centre is the mean energy of the middle 80% of its filled states, over all its element's atoms, and its marks are the means around their 10% and 90% points. Its count includes its share of the bonds, so a formally empty shell has one too.", "Energies are from the valence-band top, and states are counted down to −12 eV. A shell may have gaps between its marks, so its centre is a mean and needn't be a level. Weight in a distant band can pull a mark far out, and the centre too.", "The shares of the highest filled and the lowest empty state are means over any states that are degenerate with them. Those within 0.3 eV can differ, since a flatter band nearby can outweigh that state.", "The rest of the states lies in shells that aren't named, such as most elements' outer s, or in no orbital, as between the atoms.", "These states are calculated without spin–orbit coupling, which would split Br 4p.", "The remaining notes are on the crystal's structure and ground state.", "In a crystal of molecules, the gap in r²SCAN+rVV10 was typically 35 to 45% narrower than by G₀W₀ in our tests."], "caution": "Some of these results are doubtful; see the notes after them.", "values": {"filled_shells": {"C 2p": {"electrons_per_atom": 2.9, "centre_eV": -4.94, "lower_mark_eV": -9.3, "upper_mark_eV": -2.0}, "H 1s": {"electrons_per_atom": 0.6, "centre_eV": -5.59, "lower_mark_eV": -9.7, "upper_mark_eV": -2.7}, "N 2p": {"electrons_per_atom": 3.7, "centre_eV": -6.61, "lower_mark_eV": -10.1, "upper_mark_eV": -1.5}, "Br 4p": {"electrons_per_atom": 5.7, "centre_eV": -0.47, "lower_mark_eV": -1.0, "upper_mark_eV": -0.1}}, "shares_within_0.3_eV_of_the_valence_band_top_percent": {"Br 4p": 72, "C 2p": 15, "N 2p": 11, "H 1s": 1, "the rest": 1}, "shares_within_0.3_eV_of_the_conduction_band_bottom_percent": {"C 2p": 75, "N 2p": 18, "H 1s": 1, "the rest": 5}, "shares_of_the_highest_filled_state_percent": {"Br 4p": 68, "C 2p": 17, "N 2p": 13, "the rest": 1}, "shares_of_the_lowest_empty_state_percent": {"C 2p": 78, "N 2p": 16, "H 1s": 1, "the rest": 5}}, "structure": {"cell": {"a": 5.82, "b": 12.429, "c": 9.55, "beta": 99.17}, "sites": [["C", "2a", 0.0091, 0, 0.0607], ["C", "2a", 0.0467, 0.1324, 0.2479], ["C", "2a", 0.0821, 0.5838, 0.8733], ["C", "2a", 0.2343, 0.9626, 0.1132], ["C", "2a", 0.2504, 0.6576, 0.2977], ["C", "2a", 0.3561, 0.0115, 0.2294], ["C", "2a", 0.3545, 0.1034, 0.5628], ["C", "2a", 0.4015, 0.1367, 0.826], ["C", "2a", 0.4093, 0.1432, 0.4208], ["C", "2a", 0.4854, 0.1672, 0.6879], ["H", "2a", 0.0527, 0.2607, 0.3873], ["H", "2a", 0.0931, 0.4621, 0.0311], ["H", "2a", 0.1929, 0.7469, 0.7373], ["H", "2a", 0.1693, 0.7054, 0.2071], ["H", "2a", 0.1676, 0.1099, 0.5645], ["H", "2a", 0.1831, 0.6877, 0.3907], ["H", "2a", 0.1925, 0.5742, 0.279], ["H", "2a", 0.254, 0.6158, 0.911], ["H", "2a", 0.212, 0.1393, 0.8149], ["H", "2a", 0.2694, 0.9429, 0.5205], ["H", "2a", 0.3151, 0.8988, 0.061], ["H", "2a", 0.3885, 0.2304, 0.4136], ["H", "2a", 0.4103, 0.6258, 0.5888], ["H", "2a", 0.4589, 0.0561, 0.862], ["H", "2a", 0.4282, 0.9561, 0.6799], ["H", "2a", 0.4357, 0.2511, 0.6644], ["H", "2a", 0.4689, 0.1936, 0.9096], ["H", "2a", 0.4387, 0.4653, 0.4606], ["H", "2a", 0.5318, 0.9883, 0.2748], ["N", "2a", 0.0444, 0.7118, 0.6845], ["N", "2a", 0.2645, 0.0942, 0.2969], ["N", "2a", 0.4081, 0.9855, 0.5762], ["Br", "2a", 0.1162, 0.4076, 0.5503], ["Br", "2a", 0.4636, 0.3276, 0.1531]], "relaxed_in": "r²SCAN+rVV10", "starting_structure": "a measured one from the Crystallography Open Database"}, "ground_state": {"method": "r²SCAN+rVV10", "program": "our DFT code", "energy_above_hull_meV_per_atom": 118, "magnetic_order": "none"}, "notes_on_the_results": {"notes": ["What a shell has below the lowest energy that is counted, as in the 2s bands of N, O and F, is left out, so its count can be short. That limit may run through a band here, so the marks and centres of N 2p may depend on it."]}, "run_times": {"this_property": ["Our DFT code, r²SCAN+rVV10 single point with density of states (68 atoms, 45 k-points, 300-point k-mesh for the density of states): 3.5 min on 16 vCPUs (AMD EPYC)."]}}